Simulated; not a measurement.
{"formula": "Ta2VTe6", "space_group": "C2/m", "property": "Bader charges", "method": {"name": "r²SCAN+rVV10, with Bader's analysis of the density", "program": "our DFT code", "known_error": "In our tests on over 100 crystals, our DFT code's and VASP's mean charges of an element differed by 0.01 e in the median, and by about 0.3 e at most, in perchlorates, where our DFT code's match a calculation with all the electrons."}, "notes": ["Sites are numbered by element in the order of the structure's list, and are given only where an element's atoms differ by 0.05 e or more.", "A Bader charge is not an oxidation state: in a salt it's usually smaller, and in an alloy it also counts how the atoms share the space.", "Our own script averages the atoms' charges, and gives any maximum of the density on a bond between two like atoms of a non-metal or metalloid to those atoms.", "Electrons between the atoms, as in an electride, count as an atom's unless the density has a maximum there.", "The values leave out spin–orbit coupling.", "The remaining notes are on the crystal's structure and ground state.", "r²SCAN+rVV10 can give a metal moments that are too large, or that the real one lacks, and can choose the wrong order."], "caution": "The crystal's structure or ground state is in some doubt; see the notes after the results.", "structure": {"cell": {"a": 14.99, "b": 3.727, "c": 9.431, "beta": 109.83}, "sites": [["Ta", "4i", 0.3489, 0, 0.7008], ["V", "2a", 0, 0, 0], ["Te", "4i", 0.0159, 0, 0.3028], ["Te", "4i", 0.3007, 0, 0.3724], ["Te", "4i", 0.3579, 0, 0.9858]], "relaxed_in": "r²SCAN+rVV10", "starting_structure": "a calculated one from the Open Quantum Materials Database"}, "values": {"mean_charges_e": {"Ta": 1.39, "V": 1.09, "Te": -0.65}, "charges_of_unlike_sites_e": {"Te1": -0.65, "Te2": -0.62, "Te3": -0.67}, "mean_basin_volumes_Å3": {"Ta": 15.6, "V": 12.1, "Te": 34.1}}, "ground_state": {"method": "r²SCAN+rVV10", "program": "our DFT code", "energy_above_hull_meV_per_atom": 27, "magnetic_order": "antiferromagnetic"}, "notes_on_the_results": {"notes": ["The remaining notes are on the crystal's structure and ground state.", "Against the structure on which the magnetic orders were first compared, the lowest one's relaxation strains the crystal by up to 1.2% and shifts atoms by up to 0.12 Å."]}, "run_times": {"this_property": ["Our DFT code, r²SCAN+rVV10 single point with Bader charges (18 atoms, 320 k-points, spin-polarised): 3.1 min on 16 vCPUs (AMD EPYC)."]}}